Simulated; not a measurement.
{"formula": "NaInGeS4", "space_group": "Cmcm", "property": "relaxed structure and formation energy", "method": {"name": "r²SCAN+rVV10", "program": "dft"}, "notes": ["A learned potential took the relaxation's first steps, and DFT finished it. No distortion of lower symmetry was looked for, except any that an order of spins or orbitals brings, so the crystal may be unstable against one.", "The hull is built from a list of measured and predicted phases of these elements, in the same method. Most of those were relaxed by a learned potential and then loosely by DFT, which in a few left the potential's cell as it was.", "A label such as S1 counts that element's sites, in the structure's order.", "The formation energy is relative to bcc Na, fcc In, diamond Ge and orthorhombic S₈.", "Our list of phases has no other structure of this formula, so none was compared.", "The gap in r²SCAN+rVV10 is typically 20 to 30% too narrow, by our tests."], "values": {"formation_energy_eV_per_atom": -0.778, "energy_above_hull_meV_per_atom": 34, "cohesive_energy_eV_per_atom": 3.66, "band_gap_eV": 1.82, "gap_is_direct": false, "least_direct_gap_eV": 1.93, "density_g_per_cm3": 3.37, "volume_Å3_per_atom": 23.81, "magnetic_order": "none", "dimensions_of_bonding": 3, "is_polar": false, "nearest_neighbours_Å": {"Ge–S": 2.21, "In–S": 2.46, "Na–S": 2.82}, "neighbours": {"Na": "6 S (4 at 2.82 and 2 at 2.83 Å) [NaS₆ octahedron, angles 83 to 97°]", "In": "4 S (2 at 2.46 and 2 at 2.50 Å) [InS₄, with angles of 86, 109 and 115°]", "Ge": "4 S (2 at 2.21 and 2 at 2.23 Å) [GeS₄ tetrahedron, angles 100 to 114°]", "S1": "1 Ge at 2.21 Å, 1 In at 2.46 Å (Ge–S–In 106°) and 1 Na at 2.83 Å", "S2": "1 Ge at 2.23 Å, 1 In at 2.50 Å (Ge–S–In 87°) and 2 Na at 2.82 Å"}, "shortest_distances_of_other_pairs_Å": {"In–Ge": 3.25, "Na–Na": 3.73}, "lowest_mixture_of_other_formulas": [{"formula": "NaInS2", "space_group": "R-3m", "share_of_atoms": 0.571, "formation_energy_eV_per_atom": -1.121, "structure_is_from": "the Materials Project"}, {"formula": "GeS2", "space_group": "I-42d", "share_of_atoms": 0.429, "formation_energy_eV_per_atom": -0.399, "structure_is_from": "the Materials Project"}], "energy_above_that_mixture_meV_per_atom": 34}, "structure": {"cell": {"a": 7.63, "b": 11.706, "c": 7.464}, "sites": [["Na", "4a", 0, 0, 0], ["In", "4c", 0, 0.3625, 0.25], ["Ge", "4c", 0, 0.6402, 0.25], ["S", "8f", 0, 0.241, 0.5195], ["S", "8g", 0.2241, 0.5178, 0.25]], "relaxed_in": "r²SCAN+rVV10", "before_relaxation": {"source": "a calculated one from the Alexandria database", "space_group": "Cmcm", "cell": {"a": 7.834, "b": 11.988, "c": 7.55}, "sites": [["Na", "4a", 0, 0, 0], ["In", "4c", 0, 0.3649, 0.25], ["Ge", "4c", 0, 0.6383, 0.25], ["S", "8f", 0, 0.2449, 0.5191], ["S", "8g", 0.2208, 0.5175, 0.25]]}}, "notes_on_the_results": {"notes": ["Through its 6 S, Na shares edges with 2 Na, and corners with 6 In and 6 Ge. Through its 4 S, In shares an edge with 1 Ge, and corners with 6 Na and 2 Ge. Through its 4 S, Ge shares an edge with 1 In, and corners with 6 Na and 2 In.", "No moments survive from a start with parallel spins.", "The band gap is indirect, from the zone-boundary point k = (0, 1, 0) to Γ. The least direct gap lies at Γ. Here k is in the reciprocal axes of the conventional cell."], "on_the_method": {"known_error": "On compounds with a large volume per atom in our tests, it missed measured formation enthalpies by 0.06 eV per atom and volumes by 1.7% on average. Its competing phases and elements may have used any of our builds. Put on one zero, their energies agreed within 0.13 meV per atom in nine of ten, but about one magnetic run in fifty ended in another state."}}, "run_times": {"relaxation_and_ground_state": ["The learned potential PET-MAD, first guess at the structure, which DFT may not use (14 atoms): 8 s on 4 vCPUs (AMD EPYC).", "r²SCAN+rVV10 single point, 2 runs (14 atoms): 25 s (128 k-points) and 26 s (36 k-points, spin-polarised) on 4 vCPUs (Intel Xeon).", "r²SCAN+rVV10 relaxation (14 atoms, 36 k-points, 6 steps): 9 s on 16 vCPUs (Intel Xeon).", "r²SCAN+rVV10 single point with band energies (14 atoms, 36 k-points, bands at 55 k-points): 8 s on 16 vCPUs (Intel Xeon).", "r²SCAN+rVV10 single point with band energies (14 atoms, 36 k-points, bands at 14 k-points): 13 s on 4 vCPUs (Intel Xeon).", "Together these used 9.3 vCPU-minutes."]}}